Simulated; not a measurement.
{"formula": "TiRuPt", "space_group": "Cm", "property": "orbital make-up of the electronic states", "method": {"name": "r²SCAN, with Löwdin's projections of the states", "program": "our DFT code", "known_error": "In our tests on 61 crystals, our DFT code and VASP agreed within 0.05 eV on a centre and 1 point on a share nine times in ten, but another choice of orbitals often changes a share by 10 to 60% of itself, and typically moves a centre by 0.1 eV, or by 0.3 for an early metal's d and 0.7 for a metal's p."}, "notes": ["Our DFT code projects the states on free atoms' orbitals, made orthogonal by Löwdin's method, and our own script averages over energy, so counts and shares are approximate.", "A shell's centre is the mean energy of the middle 80% of its filled states, over all its element's atoms, and its marks are the means around their 10% and 90% points. Its count includes its share of the bonds, so a formally empty shell has one too.", "Energies are from the Fermi level, and states are counted down to −12 eV, or −17 for Ti 3d. A shell may have gaps between its marks, so its centre is a mean and needn't be a level. Weight in a distant band can pull a mark far out, and the centre too.", "Densities of states are of both spins, and are converged to about 5%, except beside narrow peaks and in dips. Those at the Fermi level are averaged over about 0.1 eV, so beside a steep edge they take in its tail.", "The rest of the states lies in shells that aren't named, such as most elements' outer s, or in no orbital, as between the atoms. Most metals' empty p shells aren't projected on, so their neighbours' counts and shares take in part of that weight.", "These states are calculated without spin–orbit coupling, which would split Pt 5d."], "structure": {"cell": {"a": 8.67, "b": 3.9, "c": 5.427, "beta": 106.55}, "sites": [["Ti", "2a", 0, 0, 0], ["Ti", "2a", 0.2977, 0, 0.6123], ["Ru", "2a", 0.3244, 0, 0.1322], ["Ru", "2a", 0.6457, 0, 0.2971], ["Pt", "2a", 0.6534, 0, 0.8039], ["Pt", "2a", 0.9742, 0, 0.4811]], "relaxed_in": "r²SCAN", "starting_structure": "a calculated one from the Alexandria database"}, "values": {"filled_shells": {"Ti 3d": {"electrons_per_atom": 2.8, "centre_eV": -2.42, "lower_mark_eV": -5.4, "upper_mark_eV": -0.4}, "Ru 4d": {"electrons_per_atom": 7.3, "centre_eV": -2.61, "lower_mark_eV": -5.2, "upper_mark_eV": -0.7}, "Pt 5d": {"electrons_per_atom": 8.8, "centre_eV": -4.1, "lower_mark_eV": -5.7, "upper_mark_eV": -1.7}}, "states_at_the_fermi_level_per_eV_per_atom": 0.57, "mean_states_per_eV_per_atom_in_ranges_from_the_fermi_level": {"−1.5 to 0 eV": 0.96, "−0.3 to 0 eV": 0.63, "0 to 0.3 eV": 0.51, "0 to 1.5 eV": 0.81}, "shares_at_the_fermi_level_percent": {"Ru 4d": 42, "Ti 3d": 30, "Pt 5d": 13, "the rest": 15}, "states_at_the_fermi_level_per_eV_per_atom_of_its_element": {"Ti 3d": 0.51, "Ru 4d": 0.73, "Pt 5d": 0.22}}, "ground_state": {"method": "r²SCAN", "program": "our DFT code", "energy_above_hull_meV_per_atom": 66, "magnetic_order": "none"}, "notes_on_the_results": {"notes": ["Within 1.5 eV of the Fermi level the density of states, per eV and atom and averaged over about 0.1 eV, is highest (1.38) at −1.40 eV. Within 1.5 eV of the Fermi level it is lowest (0.50) at +0.20 eV."]}, "run_times": {"this_property": ["Our DFT code, r²SCAN single point with density of states (6 atoms, 700 k-points, 4,693-point k-mesh for the density of states): 52 s on 16 vCPUs (AMD EPYC)."]}}